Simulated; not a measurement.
{"series": "Crystals of M(C6H8)(C5H4Me) (C6H8 is C1=CCCC=C1; C5H4Me is Cc1cc[cH-]c1)", "what_changes": "the metal M, or the crystal's form", "about": "These values are gathered from the members' own records, and the series may have further members that aren't given here. A pair of members is compared in the methods that have both. The methods disagree on it if two put it in opposite orders, each by more than any stated margin, and it's otherwise too close to tell if one is within that margin. Signs are counted likewise. A percentage is null where the mean size is within the margin. Agreement between methods doesn't show that they're right.", "quantities": [{"quantity": "the static energy of sublimation, in kJ/mol", "methods_and_checks": ["Plane-wave PAW DFT in VASP 6.6.1, at 520 eV, without spin–orbit coupling. rev-vdW-DF2 relaxed the crystal, with its cell and in its starting symmetry unless a mode at Γ proved clearly unstable, and the free molecule. r²SCAN-D4, r²SCAN+rVV10 and, in all but the dearest crystals, PBE0-D4 are single points on those structures. The compound is taken to stay this crystal and to evaporate whole: melting, other crystal forms, the loss of a ligand and decomposition weren't calculated, so a value doesn't show that it can be sublimed. In a check against measurements, rev-vdW-DF2 met our marks for enthalpies and temperatures, but missed our mark for changes between like compounds. They're mostly halides, carbonyls, cyclopentadienyls and β-diketonates, with no amide or alkoxide. Some vibrations, single points and gases' shapes were redone after its first scores. On 69 measured crystals the enthalpy's mean error was 13% in rev-vdW-DF2, 13% in r²SCAN-D4, 19% in r²SCAN+rVV10 and 11% in PBE0-D4, with biases of +8%, +3%, +17% and +3%. Part of that is the measurements', as two of one compound differ by 13% on average, in the 39 that have several. In rev-vdW-DF2 the change between 92 like pairs was off by 14 kJ/mol (81% of its mean size), with the right sign in 40 of the 53 changes of 10 kJ/mol or more. On 29, the kelvins at which a measured pressure is reached were off by 8%, 12%, 8% and 12%, in that order of methods, and the pressures by a mean 1.0, 1.6, 1.0 and 1.7 powers of ten. For the 16 metal-organics, hypothetical packings included, log10 of the calculated pressure over the measured one averaged +1.2, +1.9, +0.1 and +2.4, and 9 M(acac)3's entropies of sublimation were 12 to 20% too high, which r²SCAN+rVV10's high enthalpies offset. Hypothetical packings were off by 24% in 25 enthalpies and 15% in 6 temperatures, in rev-vdW-DF2. The worst temperature, ZrBr4's, was off by -44%."], "members": [{"member": "Rh(C6H8)(C5H4Me) in P2_1/c, hypothetical, packed as its analogue in COD 7212915", "rev-vdW-DF2": 99.1, "r²SCAN-D4": 94.2, "r²SCAN+rVV10": 106.0, "PBE0-D4": 92.0}, {"member": "Ir(C6H8)(C5H4Me) in P2_1/c, COD 7212915", "rev-vdW-DF2": 101.9, "r²SCAN-D4": 95.9, "r²SCAN+rVV10": 108.3, "PBE0-D4": 94.5}], "agreement": {"margin": 2.0, "all methods": {"on_each_member's_sign": {"agree": 2, "disagree": 0}, "on_each_pair's_order": {"agree": 0, "disagree": 0, "too_close_to_tell": 1}}, "r²SCAN-D4 against rev-vdW-DF2": {"on_each_member's_sign": {"agree": 2, "disagree": 0}, "on_each_pair's_order": {"agree": 0, "disagree": 0, "too_close_to_tell": 1}, "mean_difference": -5.45, "mean_absolute_difference_as_percent_of_the_mean_size": 5.4, "mean_absolute_difference_in_changes_between_members_as_percent_of_their_mean_size": 39.3}, "r²SCAN+rVV10 against rev-vdW-DF2": {"on_each_member's_sign": {"agree": 2, "disagree": 0}, "on_each_pair's_order": {"agree": 1, "disagree": 0}, "mean_difference": 6.65, "mean_absolute_difference_as_percent_of_the_mean_size": 6.6, "mean_absolute_difference_in_changes_between_members_as_percent_of_their_mean_size": 17.9}, "PBE0-D4 against rev-vdW-DF2": {"on_each_member's_sign": {"agree": 2, "disagree": 0}, "on_each_pair's_order": {"agree": 1, "disagree": 0}, "mean_difference": -7.25, "mean_absolute_difference_as_percent_of_the_mean_size": 7.2, "mean_absolute_difference_in_changes_between_members_as_percent_of_their_mean_size": 10.7}}}, {"quantity": "the temperature at which the crystal's vapour pressure is 133 Pa, in K", "methods_and_checks": ["Plane-wave PAW DFT in VASP 6.6.1, at 520 eV, without spin–orbit coupling. rev-vdW-DF2 relaxed the crystal, with its cell and in its starting symmetry unless a mode at Γ proved clearly unstable, and the free molecule. r²SCAN-D4, r²SCAN+rVV10 and, in all but the dearest crystals, PBE0-D4 are single points on those structures. The compound is taken to stay this crystal and to evaporate whole: melting, other crystal forms, the loss of a ligand and decomposition weren't calculated, so a value doesn't show that it can be sublimed. Every method shares rev-vdW-DF2's harmonic vibrations. The crystal has no thermal expansion or disorder, which overstates the entropy of sublimation and the pressure. The gas is ideal, with one conformer and any mirror image. Above its melting point the real pressure is the liquid's, which is lower. In a check against measurements, rev-vdW-DF2 met our marks for enthalpies and temperatures, but missed our mark for changes between like compounds. They're mostly halides, carbonyls, cyclopentadienyls and β-diketonates, with no amide or alkoxide. Some vibrations, single points and gases' shapes were redone after its first scores. On 69 measured crystals the enthalpy's mean error was 13% in rev-vdW-DF2, 13% in r²SCAN-D4, 19% in r²SCAN+rVV10 and 11% in PBE0-D4, with biases of +8%, +3%, +17% and +3%. Part of that is the measurements', as two of one compound differ by 13% on average, in the 39 that have several. In rev-vdW-DF2 the change between 92 like pairs was off by 14 kJ/mol (81% of its mean size), with the right sign in 40 of the 53 changes of 10 kJ/mol or more. On 29, the kelvins at which a measured pressure is reached were off by 8%, 12%, 8% and 12%, in that order of methods, and the pressures by a mean 1.0, 1.6, 1.0 and 1.7 powers of ten. For the 16 metal-organics, hypothetical packings included, log10 of the calculated pressure over the measured one averaged +1.2, +1.9, +0.1 and +2.4, and 9 M(acac)3's entropies of sublimation were 12 to 20% too high, which r²SCAN+rVV10's high enthalpies offset. Hypothetical packings were off by 24% in 25 enthalpies and 15% in 6 temperatures, in rev-vdW-DF2. The worst temperature, ZrBr4's, was off by -44%."], "members": [{"member": "Rh(C6H8)(C5H4Me) in P2_1/c, hypothetical, packed as its analogue in COD 7212915", "rev-vdW-DF2": 338.0, "r²SCAN-D4": 320.0, "r²SCAN+rVV10": 363.0, "PBE0-D4": 312.0}, {"member": "Ir(C6H8)(C5H4Me) in P2_1/c, COD 7212915", "rev-vdW-DF2": 349.0, "r²SCAN-D4": 327.0, "r²SCAN+rVV10": 372.0, "PBE0-D4": 322.0}], "agreement": {"margin": 5.0, "all methods": {"on_each_member's_sign": {"agree": 2, "disagree": 0}, "on_each_pair's_order": {"agree": 1, "disagree": 0}}, "r²SCAN-D4 against rev-vdW-DF2": {"on_each_member's_sign": {"agree": 2, "disagree": 0}, "on_each_pair's_order": {"agree": 1, "disagree": 0}, "mean_difference": -20.0, "mean_absolute_difference_as_percent_of_the_mean_size": 5.8, "mean_absolute_difference_in_changes_between_members_as_percent_of_their_mean_size": 36.4}, "r²SCAN+rVV10 against rev-vdW-DF2": {"on_each_member's_sign": {"agree": 2, "disagree": 0}, "on_each_pair's_order": {"agree": 1, "disagree": 0}, "mean_difference": 24.0, "mean_absolute_difference_as_percent_of_the_mean_size": 7.0, "mean_absolute_difference_in_changes_between_members_as_percent_of_their_mean_size": 18.2}, "PBE0-D4 against rev-vdW-DF2": {"on_each_member's_sign": {"agree": 2, "disagree": 0}, "on_each_pair's_order": {"agree": 1, "disagree": 0}, "mean_difference": -26.5, "mean_absolute_difference_as_percent_of_the_mean_size": 7.7, "mean_absolute_difference_in_changes_between_members_as_percent_of_their_mean_size": 9.1}}}]}